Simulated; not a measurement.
{"formula": "TlAg2MoCl6", "space_group": "R-3", "property": "electric field gradients and quadrupole couplings", "method": {"name": "r²SCAN+U+rVV10 (U = 2.7 eV on Mo)", "program": "dft", "known_error": "In our tests on 74 crystals, none a known magnet or with a U, 83 quadrupole couplings lay typically 10% from the measured ones, but small ones can be far off, and in four salts with nearly degenerate d orbitals Fe's Mössbauer splittings were mostly 1.6 to 3 times too large."}, "notes": ["The gradients are for atoms at rest. Vzz is the tensor's principal value of largest size. A coupling is the size of eQVzz/h, for the isotope's tabulated quadrupole moment Q (Stone, IAEA, INDC(NDS)-0833, 2021).", "Spin–orbit coupling is left out, which can move the gradients at and beside Tl. In our tests it moved some heavy elements' by next to nothing, and Bi's in Bi₂Se₃ by over half.", "We haven't compared a gradient at Tl with measurement, so the known error doesn't cover it.", "The gradients are those of the magnetic state, whose order, uneven filling of the orbitals or slight distortion can give a site a gradient or an asymmetry that the structure's symmetry forbids. Where it makes a site's atoms differ, the largest is given. An NQR line leaves out the hyperfine field of that order, which would split it.", "The remaining notes are on the crystal's structure and ground state.", "r²SCAN+U+rVV10 can choose the wrong magnetic order, or give one to a crystal that really has none."], "caution": "The crystal's structure or ground state is in some doubt; see the notes after the results.", "structure": {"cell": {"a": 6.674, "c": 21.023}, "sites": [["Tl", "3a", 0, 0, 0], ["Ag", "6c", 0, 0, 0.162], ["Mo", "3b", 0, 0, 0.5], ["Cl", "18f", -0.0171, 0.2928, 0.5688]], "relaxed_in": "r²SCAN+U+rVV10 (U = 2.7 eV on Mo)", "starting_structure": "a calculated one from the Alexandria database"}, "values": {"sites": {"Tl": {"Vzz_1e21_V_per_m2": -7.18, "asymmetry": 0.0}, "Ag": {"Vzz_1e21_V_per_m2": 2.56, "asymmetry": 0.0}, "Mo": {"Vzz_1e21_V_per_m2": -0.051, "asymmetry": 0.28, "isotope": "95Mo", "quadrupole_coupling_size_MHz": 0.027, "highest_NQR_line_MHz": 0.008}, "Cl": {"Vzz_1e21_V_per_m2": 7.92, "asymmetry": 0.18, "Vzz_axis": "towards a neighbouring Mo", "isotope": "35Cl", "quadrupole_coupling_size_MHz": 15.6, "highest_NQR_line_MHz": 7.86}}}, "ground_state": {"method": "r²SCAN+U+rVV10", "program": "dft", "energy_above_hull_meV_per_atom": 33, "magnetic_order": "antiferromagnetic"}, "notes_on_the_results": {"notes": ["By Löwdin's projections, Cl's p orbital along the axis of Vzz holds 1.72 electrons, and the two across it 1.88 each on average. These counts move charge from anions to cations, so they compare only between sites with like neighbours, and to about 0.03 electron. In our tests an imbalance of under 0.2 electron followed the gradient poorly.", "The remaining notes are on the crystal's structure and ground state.", "The crystal's relaxation moved far from the starting structure.", "The gap in r²SCAN+U+rVV10 may be too narrow, but a U on Mo or W can also open a gap in a crystal that is really a metal."]}, "run_times": {"this_property": ["r²SCAN+U+rVV10 single point with electric field gradients (20 atoms, 100 k-points, spin-polarised): 34 s on 16 vCPUs (AMD EPYC).", "r²SCAN+U+rVV10 single point (20 atoms, 100 k-points, spin-polarised): 95 s on 16 vCPUs (Intel Xeon).", "Together these used 34 vCPU-minutes."]}}